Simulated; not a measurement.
{"formula": "Ca2N", "space_group": "R-3m", "property": "relaxed structure and ground state", "method": {"name": "AM05", "program": "VASP 6.6.1", "in_general": "The crystal is relaxed with density functional theory in VASP, a plane-wave PAW code, using AM05, a GGA functional, with spin. DFT starts from a learned potential's guess (PET-MAD or PET-OMat) where that lies near the starting structure, and from the starting structure too where the guess goes far. A few collinear magnetic orders are tried wherever a moment survives, and the relaxation keeps the starting symmetry unless such an order lowers it. All this is at 0 K, for perfectly ordered crystals, without zero-point energy, spin–orbit coupling, a Hubbard U or long-range dispersion forces. VASP gives the energies, forces and stresses, and our own optimiser moves the atoms and the cell, with the stress corrected for the finite cutoff.", "caveats": ["H₂ and N₂ may have been run in smaller boxes in this functional, which moves their energies by about 4 and 3 meV per atom."]}, "structure": {"cell": {"a": 3.563, "c": 19.123}, "sites": [["Ca", "6c", 0, 0, 0.2683], ["N", "3a", 0, 0, 0]], "relaxed_in": "AM05", "starting_structure": "a measured one from the Crystallography Open Database", "before_relaxation": {"space_group": "R-3m", "cell": {"a": 3.627, "c": 18.972}, "sites": [["Ca", "6c", 0, 0, 0.2663], ["N", "3a", 0, 0, 0]]}}, "values": {"volume_Å3_per_atom": 23.36, "density_g_per_cm3": 2.23, "formation_energy_eV_per_atom": -0.756, "band_gap_eV": 0.0, "magnetic_order": "none"}, "measured": ["Measured at 298 K: a = 3.627 Å and c = 18.972 Å (Baker et al., Acta Crystallographica E, 2001; COD 2200084). The relaxed volume is 2.7% smaller. In the measured cell, the relaxed fractional coordinates put every atom within 0.04 Å of its measured place."], "notes_on_the_results": {"notes": ["Relaxed Ca₂N: space group R-3m, 3 atoms in the primitive cell, 23.36 Å³ per atom, 2.23 g/cm³", "Neighbours: Ca has 3 N at 2.40 Å [CaN₃, with angles of 96°]. N has 6 Ca at 2.40 Å [NCa₆ octahedron, angles 84 to 96°]. The shortest Ca–Ca distance is 3.23 Å.", "The strongest bonds, judged by their lengths, form layers, and the shortest contact between those is Ca–Ca at 4.40 Å.", "Formation energy: −0.756 eV per atom, from fcc Ca (space group Fm-3m) and N₂ molecules.", "Magnetism: no moments survive from a start with parallel spins. The first, coarse run had moments, which died in the relaxation.", "Band gap (AM05): none, so it is a metal. The density of states at the Fermi level, averaged over about 0.1 eV, is 0.30 per eV per atom."]}, "run_times": {"this_calculation": ["VASP, AM05 single point (3 atoms, 64 k-points, spin-polarised, light settings): 15 s on 16 vCPUs (AMD EPYC).", "The learned potential PET-OMat, finite-difference Hessian to precondition DFT's relaxation, 2 runs (3 atoms): 8 to 11 s each on 4 vCPUs (AMD EPYC).", "VASP, AM05 relaxation, 2 runs (3 atoms): 64 s (1,728 k-points, 3 steps) and 72 s (338 k-points, spin-polarised, 4 steps) on 16 vCPUs.", "VASP, AM05 single point with band energies (3 atoms, 722 k-points, bands at 180 k-points): 24 s on 16 vCPUs (Intel Xeon).", "Together these used 48 vCPU-minutes."]}}